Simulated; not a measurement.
{"series": "Ions by the loss of Cp from MCp(CO)2, in the gas", "what_changes": "the central atom, M", "about": "These values are gathered from the members' own records, and the series may have further members that aren't given here. A pair of members is compared in the methods that have both. The methods disagree on it if two put it in opposite orders, each by more than any stated margin, and it's otherwise too close to tell if one is within that margin. Signs are counted likewise. A percentage is null where the mean size is within the margin. Agreement between methods doesn't show that they're right.", "quantities": [{"quantity": "the threshold at 0 K of dissociative attachment, with the electron on what is lost, in eV", "methods_and_checks": ["A threshold is the least energy that an electron has to bring for the parts at rest, with no barrier or resonance calculated, and a negative one means that the step gives out energy. Single points in PySCF, in a triple-zeta basis with diffuse functions (quadruple zeta for CCSD(T)), on ωB97X-D3(BJ) structures, with a shared spin–orbit shift and, unless the value is vertical, zero-point energy. A member may never have been made. Each ion has the lowest form that any start reached. Other isomers weren't searched for, and may lie lower. Thresholds of attachment aren't checked against measurements."], "members": [{"member": "e⁻ + MoCp(CO)2 → Mo(CO)2 + Cp⁻", "note": "The singlet of Mo(CO)2 lies too close to its triplet to be sure of its spin.", "ωB97M-V": 2.7, "PBE0-D3(BJ)": 2.58, "r²SCAN-D4": 2.52, "B2GP-PLYP-D3(BJ)": 2.78}, {"member": "e⁻ + WCp(CO)2 → W(CO)2 + Cp⁻", "note": "The methods disagree on the spin of WCp(CO)2: the doublet is lower in r²SCAN-D4 and B2GP-PLYP-D3(BJ), by up to 0.10 eV. The relaxed WCp(CO)2 is taken as the quartet in every method. ", "ωB97M-V": 3.27, "PBE0-D3(BJ)": 3.1, "r²SCAN-D4": 2.94, "B2GP-PLYP-D3(BJ)": 3.11}, {"member": "e⁻ + FeCp(CO)2 → Fe(CO)2 + Cp⁻", "note": "In the reference determinant of B2GP-PLYP-D3(BJ), FeCp(CO)2 is a mixture of spins (⟨S²⟩ is 1.00, against 0.75 for a pure doublet), which makes B2GP-PLYP-D3(BJ) less sure. In the reference determinant of B2GP-PLYP-D3(BJ), Fe(CO)2 is a mixture of spins (⟨S²⟩ is 2.42, against 2.00 for a pure triplet), which makes B2GP-PLYP-D3(BJ) less sure.", "ωB97M-V": 2.05, "PBE0-D3(BJ)": 2.1, "r²SCAN-D4": 2.77, "B2GP-PLYP-D3(BJ)": 2.16}, {"member": "e⁻ + RuCp(CO)2 → Ru(CO)2 + Cp⁻", "ωB97M-V": 2.38, "PBE0-D3(BJ)": 2.33, "r²SCAN-D4": 2.35, "B2GP-PLYP-D3(BJ)": 2.33}, {"member": "e⁻ + CoCp(CO)2 → Co(CO)2 + Cp⁻", "note": "ωB97M-V is 0.80 eV from CCSD(T) for this value, so the main value is unsure. In the reference determinant of B2GP-PLYP-D3(BJ), Co(CO)2 is a mixture of spins (⟨S²⟩ is 0.92, against 0.75 for a pure doublet), which makes B2GP-PLYP-D3(BJ) less sure.", "ωB97M-V": 1.55, "PBE0-D3(BJ)": 1.65, "r²SCAN-D4": 2.09, "B2GP-PLYP-D3(BJ)": 1.99, "CCSD(T)": 2.35}, {"member": "e⁻ + RhCp(CO)2 → Rh(CO)2 + Cp⁻", "ωB97M-V": 1.95, "PBE0-D3(BJ)": 1.96, "r²SCAN-D4": 2.04, "B2GP-PLYP-D3(BJ)": 2.26}, {"member": "e⁻ + IrCp(CO)2 → Ir(CO)2 + Cp⁻", "ωB97M-V": 2.23, "PBE0-D3(BJ)": 2.4, "r²SCAN-D4": 2.39, "B2GP-PLYP-D3(BJ)": 2.55}], "agreement": {"margin": 0.05, "all methods": {"on_each_member's_sign": {"agree": 7, "disagree": 0}, "on_each_pair's_order": {"agree": 15, "disagree": 5, "too_close_to_tell": 1}}, "PBE0-D3(BJ) against ωB97M-V": {"on_each_member's_sign": {"agree": 7, "disagree": 0}, "on_each_pair's_order": {"agree": 20, "disagree": 1}, "mean_difference": -0.00143, "mean_absolute_difference_as_percent_of_the_mean_size": 4.2, "mean_absolute_difference_in_changes_between_members_as_percent_of_their_mean_size": 22.3}, "r²SCAN-D4 against ωB97M-V": {"on_each_member's_sign": {"agree": 7, "disagree": 0}, "on_each_pair's_order": {"agree": 16, "disagree": 3, "too_close_to_tell": 2}, "mean_difference": 0.139, "mean_absolute_difference_as_percent_of_the_mean_size": 12.7, "mean_absolute_difference_in_changes_between_members_as_percent_of_their_mean_size": 68.4}, "B2GP-PLYP-D3(BJ) against ωB97M-V": {"on_each_member's_sign": {"agree": 7, "disagree": 0}, "on_each_pair's_order": {"agree": 19, "disagree": 2}, "mean_difference": 0.15, "mean_absolute_difference_as_percent_of_the_mean_size": 9.1, "mean_absolute_difference_in_changes_between_members_as_percent_of_their_mean_size": 39.6}}}, {"quantity": "the threshold at 0 K of dissociative ionisation, in eV", "methods_and_checks": ["A threshold is the least energy that an electron has to bring for the parts at rest, with no barrier or resonance calculated, and a negative one means that the step gives out energy. Single points in PySCF, in a triple-zeta basis with diffuse functions (quadruple zeta for CCSD(T)), on ωB97X-D3(BJ) structures, with a shared spin–orbit shift and, unless the value is vertical, zero-point energy. A member may never have been made. Each ion has the lowest form that any start reached. Other isomers weren't searched for, and may lie lower. The check that follows covers only the members that are marked as within it. On 16 measured thresholds of dissociative ionisation (of halomethanes, three hydrides and three carbonyls), ωB97M-V is off by a mean of 0.25 eV (2.1%), which passes the limit of 3% that was set beforehand, as do its trends."], "members": [{"member": "e⁻ + MoCp(CO)2 → Mo(CO)2⁺ + Cp + 2 e⁻", "ωB97M-V": 11.1, "PBE0-D3(BJ)": 11.39, "r²SCAN-D4": 11.53, "B2GP-PLYP-D3(BJ)": 11.74}, {"member": "e⁻ + WCp(CO)2 → W(CO)2⁺ + Cp + 2 e⁻", "note": "The methods disagree on the spin of WCp(CO)2: the doublet is lower in r²SCAN-D4 and B2GP-PLYP-D3(BJ), by up to 0.10 eV. The relaxed WCp(CO)2 is taken as the quartet in every method. Its own record has more doubts.", "ωB97M-V": 12.15, "PBE0-D3(BJ)": 12.2, "r²SCAN-D4": 12.13, "B2GP-PLYP-D3(BJ)": 12.43}, {"member": "e⁻ + FeCp(CO)2 → Fe(CO)2⁺ + Cp + 2 e⁻", "note": "In the reference determinant of B2GP-PLYP-D3(BJ), FeCp(CO)2 is a mixture of spins (⟨S²⟩ is 1.00, against 0.75 for a pure doublet), which makes B2GP-PLYP-D3(BJ) less sure.", "ωB97M-V": 10.11, "PBE0-D3(BJ)": 10.24, "r²SCAN-D4": 11.1, "B2GP-PLYP-D3(BJ)": 10.82}, {"member": "e⁻ + RuCp(CO)2 → Ru(CO)2⁺ + Cp + 2 e⁻", "ωB97M-V": 11.37, "PBE0-D3(BJ)": 11.51, "r²SCAN-D4": 11.63, "B2GP-PLYP-D3(BJ)": 11.98}, {"member": "e⁻ + CoCp(CO)2 → Co(CO)2⁺ + Cp + 2 e⁻", "note": "ωB97M-V is 1.33 eV from CCSD(T) for this value, so the main value is unsure. CCSD(T) is unsure, since its triples move it by 1.55 eV for this value.", "ωB97M-V": 9.99, "PBE0-D3(BJ)": 10.23, "r²SCAN-D4": 11.12, "B2GP-PLYP-D3(BJ)": 11.57, "CCSD(T)": 11.32}, {"member": "e⁻ + RhCp(CO)2 → Rh(CO)2⁺ + Cp + 2 e⁻", "note": "The methods disagree on the spin of Rh(CO)2⁺: the triplet is lower in ωB97M-V, by up to 0.08 eV. The relaxed Rh(CO)2⁺ is taken as the singlet in every method.", "ωB97M-V": 11.39, "PBE0-D3(BJ)": 11.55, "r²SCAN-D4": 11.73, "B2GP-PLYP-D3(BJ)": 12.07}, {"member": "e⁻ + IrCp(CO)2 → Ir(CO)2⁺ + Cp + 2 e⁻", "note": "The triplet of Ir(CO)2⁺ lies too close to its singlet to be sure of its spin.", "ωB97M-V": 12.5, "PBE0-D3(BJ)": 12.58, "r²SCAN-D4": 12.59, "B2GP-PLYP-D3(BJ)": 12.91}], "agreement": {"margin": 0.05, "all methods": {"on_each_member's_sign": {"agree": 7, "disagree": 0}, "on_each_pair's_order": {"agree": 19, "disagree": 1, "too_close_to_tell": 1}}, "PBE0-D3(BJ) against ωB97M-V": {"on_each_member's_sign": {"agree": 7, "disagree": 0}, "on_each_pair's_order": {"agree": 19, "disagree": 0, "too_close_to_tell": 2}, "mean_difference": 0.156, "mean_absolute_difference_as_percent_of_the_mean_size": 1.4, "mean_absolute_difference_in_changes_between_members_as_percent_of_their_mean_size": 9.0}, "r²SCAN-D4 against ωB97M-V": {"on_each_member's_sign": {"agree": 7, "disagree": 0}, "on_each_pair's_order": {"agree": 19, "disagree": 0, "too_close_to_tell": 2}, "mean_difference": 0.46, "mean_absolute_difference_as_percent_of_the_mean_size": 4.1, "mean_absolute_difference_in_changes_between_members_as_percent_of_their_mean_size": 45.5}, "B2GP-PLYP-D3(BJ) against ωB97M-V": {"on_each_member's_sign": {"agree": 7, "disagree": 0}, "on_each_pair's_order": {"agree": 19, "disagree": 1, "too_close_to_tell": 1}, "mean_difference": 0.701, "mean_absolute_difference_as_percent_of_the_mean_size": 6.2, "mean_absolute_difference_in_changes_between_members_as_percent_of_their_mean_size": 38.4}}}, {"quantity": "the threshold at 0 K of dissociative attachment, with the electron on what remains, in eV", "methods_and_checks": ["A threshold is the least energy that an electron has to bring for the parts at rest, with no barrier or resonance calculated, and a negative one means that the step gives out energy. Single points in PySCF, in a triple-zeta basis with diffuse functions (quadruple zeta for CCSD(T)), on ωB97X-D3(BJ) structures, with a shared spin–orbit shift and, unless the value is vertical, zero-point energy. A member may never have been made. Each ion has the lowest form that any start reached. Other isomers weren't searched for, and may lie lower. Thresholds of attachment aren't checked against measurements."], "members": [{"member": "e⁻ + MoCp(CO)2 → Mo(CO)2⁻ + Cp", "ωB97M-V": 3.39, "PBE0-D3(BJ)": 3.04, "r²SCAN-D4": 2.82, "B2GP-PLYP-D3(BJ)": 3.27}, {"member": "e⁻ + WCp(CO)2 → W(CO)2⁻ + Cp", "note": "The methods disagree on the spin of WCp(CO)2: the doublet is lower in r²SCAN-D4 and B2GP-PLYP-D3(BJ), by up to 0.10 eV. The relaxed WCp(CO)2 is taken as the quartet in every method. Its own record has more doubts.", "ωB97M-V": 3.49, "PBE0-D3(BJ)": 3.23, "r²SCAN-D4": 2.98, "B2GP-PLYP-D3(BJ)": 3.32}, {"member": "e⁻ + FeCp(CO)2 → Fe(CO)2⁻ + Cp", "note": "The methods disagree on the spin of Fe(CO)2⁻: the quartet is lower in r²SCAN-D4, by up to 0.31 eV. The relaxed Fe(CO)2⁻ is taken as the doublet in every method. The double hybrid lies 0.61 eV outside the other functionals' range for this value. Either side may be wrong, as where one determinant describes a species badly. Its own record has more doubts.", "ωB97M-V": 2.96, "PBE0-D3(BJ)": 2.8, "r²SCAN-D4": 3.24, "B2GP-PLYP-D3(BJ)": 3.84}, {"member": "e⁻ + RuCp(CO)2 → Ru(CO)2⁻ + Cp", "ωB97M-V": 2.98, "PBE0-D3(BJ)": 2.69, "r²SCAN-D4": 2.53, "B2GP-PLYP-D3(BJ)": 2.79}, {"member": "e⁻ + CoCp(CO)2 → Co(CO)2⁻ + Cp", "note": "The methods disagree on the spin of Co(CO)2⁻: the triplet is lower in B2GP-PLYP-D3(BJ), by up to 0.11 eV. The relaxed Co(CO)2⁻ is taken as the singlet in every method. ωB97M-V is 0.90 eV from CCSD(T) for this value, so the main value is unsure. Its own record has more doubts.", "ωB97M-V": 2.64, "PBE0-D3(BJ)": 2.5, "r²SCAN-D4": 2.74, "B2GP-PLYP-D3(BJ)": 4.29, "CCSD(T)": 3.54}, {"member": "e⁻ + RhCp(CO)2 → Rh(CO)2⁻ + Cp", "ωB97M-V": 1.92, "PBE0-D3(BJ)": 1.68, "r²SCAN-D4": 1.5, "B2GP-PLYP-D3(BJ)": 1.57}, {"member": "e⁻ + IrCp(CO)2 → Ir(CO)2⁻ + Cp", "note": "ωB97M-V lies 0.30 eV outside the other functionals' range for this value, so the main value is unsure. In smaller compounds of transition metals where it did so, CCSD(T) usually lay towards the others.", "ωB97M-V": 2.39, "PBE0-D3(BJ)": 2.09, "r²SCAN-D4": 1.82, "B2GP-PLYP-D3(BJ)": 2.02}], "agreement": {"margin": 0.05, "all methods": {"on_each_member's_sign": {"agree": 7, "disagree": 0}, "on_each_pair's_order": {"agree": 13, "disagree": 6, "too_close_to_tell": 2}}, "PBE0-D3(BJ) against ωB97M-V": {"on_each_member's_sign": {"agree": 7, "disagree": 0}, "on_each_pair's_order": {"agree": 20, "disagree": 0, "too_close_to_tell": 1}, "mean_difference": -0.249, "mean_absolute_difference_as_percent_of_the_mean_size": 8.8, "mean_absolute_difference_in_changes_between_members_as_percent_of_their_mean_size": 13.6}, "r²SCAN-D4 against ωB97M-V": {"on_each_member's_sign": {"agree": 7, "disagree": 0}, "on_each_pair's_order": {"agree": 17, "disagree": 3, "too_close_to_tell": 1}, "mean_difference": -0.306, "mean_absolute_difference_as_percent_of_the_mean_size": 14.7, "mean_absolute_difference_in_changes_between_members_as_percent_of_their_mean_size": 56.5}, "B2GP-PLYP-D3(BJ) against ωB97M-V": {"on_each_member's_sign": {"agree": 7, "disagree": 0}, "on_each_pair's_order": {"agree": 13, "disagree": 6, "too_close_to_tell": 2}, "mean_difference": 0.19, "mean_absolute_difference_as_percent_of_the_mean_size": 18.9, "mean_absolute_difference_in_changes_between_members_as_percent_of_their_mean_size": 121.8}}}]}